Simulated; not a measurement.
{"formula": "W3MoFe8", "space_group": "P3m1", "property": "electric field gradients and quadrupole couplings", "method": {"name": "r²SCAN", "program": "dft", "known_error": "In our tests on 74 crystals, none a known magnet or with a U, 83 quadrupole couplings lay typically 10% from the measured ones, but small ones can be far off, and in four salts with nearly degenerate d orbitals Fe's Mössbauer splittings were mostly 1.6 to 3 times too large."}, "notes": ["The gradients are for atoms at rest. Vzz is the tensor's principal value of largest size. A coupling is the size of eQVzz/h, for the isotope's tabulated quadrupole moment Q (Stone, IAEA, INDC(NDS)-0833, 2021). A site's number counts its element's sites in the structure's order.", "Spin–orbit coupling is left out, which can move the gradients at and beside W. In our tests it moved some heavy elements' by next to nothing, and Bi's in Bi₂Se₃ by over half.", "We haven't compared a gradient at W1, W2 and W3 with measurement, so the known error doesn't cover it.", "The gradients are those of the magnetic state, whose order, uneven filling of the orbitals or slight distortion can give a site a gradient or an asymmetry that the structure's symmetry forbids. Where it makes a site's atoms differ, the largest is given. An NQR line leaves out the hyperfine field of that order, which would split it.", "The remaining notes are on the crystal's structure and ground state.", "r²SCAN puts the magnetic metals Cr, Fe and Co too low in energy beside many of their compounds, so one that has been made can seem unstable, most of all where that element is among its competing phases.", "r²SCAN can give a metal moments that are too large, or that the real one lacks, and can choose the wrong order."], "values": {"sites": {"W1": {"Vzz_1e21_V_per_m2": -3.02, "asymmetry": 0.0}, "W2": {"Vzz_1e21_V_per_m2": -1.44, "asymmetry": 0.0}, "W3": {"Vzz_1e21_V_per_m2": -0.43, "asymmetry": 0.0}, "Mo": {"Vzz_1e21_V_per_m2": -0.83, "asymmetry": 0.0, "Vzz_axis": "along c (towards a neighbouring W)", "isotope": "95Mo", "quadrupole_coupling_size_MHz": 0.439, "highest_NQR_line_MHz": 0.132}, "Fe1": {"Vzz_1e21_V_per_m2": -4.76, "asymmetry": 0.0}, "Fe2": {"Vzz_1e21_V_per_m2": -4.89, "asymmetry": 0.0}, "Fe3": {"Vzz_1e21_V_per_m2": -3.33, "asymmetry": 0.39}, "Fe4": {"Vzz_1e21_V_per_m2": -3.4, "asymmetry": 0.38}}}, "structure": {"cell": {"a": 4.789, "c": 7.811}, "sites": [["W", "1a", 0, 0, 0], ["W", "1a", 0, 0, 0.3791], ["W", "1b", "1/3", "2/3", 0.4989], ["Mo", "1b", "1/3", "2/3", 0.8789], ["Fe", "1c", "2/3", "1/3", 0.4392], ["Fe", "1c", "2/3", "1/3", 0.9392], ["Fe", "3d", 0.4969, 0.5031, 0.1894], ["Fe", "3d", 0.8365, 0.1635, 0.689]], "relaxed_in": "r²SCAN", "starting_structure": "a calculated one from the Alexandria database"}, "ground_state": {"method": "r²SCAN", "program": "dft", "energy_above_hull_meV_per_atom": 136, "magnetic_order": "ferromagnetic"}, "notes_on_the_results": {"notes": ["By Löwdin's projections, Mo's d orbitals hold 5.43 electrons, and dxy + dx²−y² − (dxz + dyz)/2 − dz² is −0.02, with z along the axis of Vzz. These counts move charge from anions to cations, so they compare only between sites with like neighbours, and to about 0.03 electron. A positive imbalance makes Vzz more positive, but uneven p orbitals, which aren't counted, often outweigh it.", "At W1, W2, W3, Fe1, Fe2, Fe3 and Fe4, a coarser mesh of k-points may change the gradient by up to a quarter, or by 0.04 × 10²¹ V/m² where it is small."]}, "run_times": {"this_property": ["r²SCAN single point with electric field gradients, 2 runs (12 atoms, spin-polarised): 59 s (756 k-points) and 1.8 min (1,352 k-points) on 16 vCPUs (AMD EPYC).", "r²SCAN single point (12 atoms, 864 k-points, spin-polarised): 92 s on 16 vCPUs (AMD EPYC).", "Together these used 69 vCPU-minutes."]}}